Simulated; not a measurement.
{"formula": "BiScO3", "space_group": "C2/c", "property": "Seebeck coefficient against doping and temperature", "of": {"carriers": "electrons"}, "method": {"name": "Boltzmann equation at a constant relaxation time, on r²SCAN's bands with spin–orbit coupling", "program": "The DFT code and BoltzTraP2 26.3.1", "known_error": "In our only tests with gaps over 1 eV in r²SCAN, on three oxides and TiCoSb, whose gaps reach 2.2 eV, it fell short of all 14 measured coefficients, typically by a third. Our checks add no k-points between the lines that a note describes, so a value can occasionally be off by several times what they show, above all where many bands cross near an edge, as in a supercell."}, "notes": ["Each mass is that of one parabolic band with as many electrons and the same conductivity or Seebeck coefficient.", "The values without an axis are for grains of all orientations side by side. In so low a symmetry the axes are the conductivity's principal ones, which are found anew at each doping and temperature.", "While one sign of carrier conducts, the coefficient depends on how the relaxation time changes with energy, and not on its length. The second set of values has scattering in proportion to the density of states, which in doped crystals missed measurements by more, nearly always falling short, and sometimes had the wrong sign.", "Doping only moves the Fermi level in the static crystal's bands, which is crude at 10²¹ per cm³. Phonon drag and polarons are left out, and whether the crystal can be so doped or so heated isn't calculated.", "The remaining notes are on the crystal's structure and ground state.", "With spin–orbit coupling a gap in r²SCAN is usually too narrow, so it needn't be nearer the real one than the gap without."], "caution": "Some of these results are doubtful; see the notes after them.", "structure": {"cell": {"a": 9.889, "b": 5.834, "c": 10.063, "beta": 108.47}, "sites": [["Bi", "8f", 0.1354, 0.1826, 0.6337], ["Sc", "4c", 0.25, 0.25, 0], ["Sc", "4e", 0, 0.2479, 0.25], ["O", "8f", 0.0809, 0.182, 0.082], ["O", "8f", 0.1474, 0.0317, 0.8344], ["O", "8f", 0.1602, 0.4642, 0.3673]], "relaxed_in": "r²SCAN", "starting_structure": "a calculated one from the Materials Project"}, "values": {"net_doping_per_cm3": [1e+18, 1e+19, 1e+20, 1e+21], "seebeck_coefficient_microvolt_per_K": {"300 K": [-439, -246, -88, -36], "600 K": [-532, -336, -156, -64], "900 K": [-595, -398, -212, -90]}, "seebeck_coefficient_with_scattering_by_density_of_states_microvolt_per_K": {"300 K": [-390, -200, -54, 25], "600 K": [-476, -281, -103, 19], "900 K": [-527, -330, -142, 3]}, "seebeck_coefficient_by_axis_microvolt_per_K": {"best conducting": {"300 K": [-439, -246, -89, -33], "600 K": [-532, -336, -156, -64], "900 K": [-594, -397, -211, -92]}, "second": {"300 K": [-437, -244, -86, -43], "600 K": [-529, -333, -153, -70], "900 K": [-592, -395, -210, -93]}, "third": {"300 K": [-441, -248, -91, -33], "600 K": [-536, -340, -160, -58], "900 K": [-599, -402, -215, -82]}}, "conductivity_over_relaxation_time_1e18_per_ohm_m_s": {"300 K": [0.043, 0.43, 4.0, 27], "600 K": [0.04, 0.4, 3.7, 25], "900 K": [0.036, 0.36, 3.4, 23]}, "conductivity_over_relaxation_time_by_axis_1e18_per_ohm_m_s": {"best conducting": {"300 K": [0.064, 0.63, 5.9, 39], "600 K": [0.059, 0.58, 5.5, 37], "900 K": [0.053, 0.52, 5.0, 34]}, "second": {"300 K": [0.036, 0.36, 3.3, 21], "600 K": [0.033, 0.32, 3.0, 20], "900 K": [0.029, 0.29, 2.7, 19]}, "third": {"300 K": [0.03, 0.3, 2.9, 21], "600 K": [0.028, 0.28, 2.7, 19], "900 K": [0.026, 0.26, 2.5, 17]}}, "fermi_level_above_the_conduction_band_bottom_eV": {"300 K": [-0.07, 0.0, 0.11, 0.41], "600 K": [-0.19, -0.07, 0.08, 0.38], "900 K": [-0.34, -0.16, 0.04, 0.35]}, "conductivity_mass_in_electron_masses": {"300 K": [0.65, 0.66, 0.71, 1.1], "600 K": [0.71, 0.71, 0.75, 1.1], "900 K": [0.79, 0.79, 0.83, 1.2]}, "seebeck_mass_in_electron_masses": {"300 K": [0.65, 0.66, 0.67, 1.2], "600 K": [0.68, 0.68, 0.7, 1.1], "900 K": [0.73, 0.73, 0.76, 1.1]}, "highest_power_factor_over_relaxation_time_1e10_W_per_m_K2_s": {"300 K": null, "600 K": 10, "900 K": 19}, "doping_at_that_power_factor_per_cm3": {"300 K": null, "600 K": 1e+21, "900 K": 8e+20}, "seebeck_coefficient_at_that_power_factor_microvolt_per_K": {"300 K": null, "600 K": -64, "900 K": -99}, "with_a_coefficient_of_at_least_100_microvolt_per_K": {"highest_power_factor_over_relaxation_time_1e10_W_per_m_K2_s": {"600 K": 9.3, "900 K": 19}, "doping_at_that_power_factor_per_cm3": {"600 K": 2e+20, "900 K": 7e+20}, "seebeck_coefficient_at_that_power_factor_microvolt_per_K": {"600 K": -130, "900 K": -101}}, "gap_of_these_bands_eV": 2.95}, "ground_state": {"method": "r²SCAN", "program": "dft", "energy_above_hull_meV_per_atom": 25, "magnetic_order": "none"}, "notes_on_the_results": {"notes": ["The bands have a gap of 2.95 eV, against a gap of 3.23 eV without spin–orbit coupling.", "Within 0.3 eV of their bottom, the conduction bands have minima at the zone-boundary point k = (1, 0, 0) (one valley). Here k is in the reciprocal axes of the conventional cell. Valleys with a barrier of under 15 meV between them count as one. Where two bands cross, the interpolation can make the crossing look like a valley.", "The sums count the calculated bands' states within 1.2 eV of the band edges, with BoltzTraP2's limit on the Fermi function's argument (fd._FD_XMAX) set to 60. For the second set, our script finds the mean squared velocity at each energy in bins of 0.005 meV, on up to eight randomly shifted k-meshes.", "BoltzTraP2 interpolated the bands from 529 k-points that symmetry leaves distinct, and misses further points near the edges by about 1 meV. The crystal's lattice planes lie up to 9.5 Å apart, so each k-point near a band edge was put on a line of 12 across the zone, at right angles to those planes. As a check, the sums were repeated with lines of half as many, and with a Fourier series that is smoother from one line to the next, each time with other random shifts. That changes the given tables of Seebeck coefficients and conductivities by 2% or less, with a coefficient's size taken as at least 86 μV/K and at most 500. Any that it changes by over 5%, or doesn't give, is null, as is an axis's coefficient wherever its conductivity is. So is any mass or power factor that rests on one, or itself changes by over 10%, or whose best doping isn't settled.", "The highest power factor is sought among the dopings of 10¹⁷ to 10²¹ per cm³ that give the coefficient the carriers' own sign, and leave the Fermi level within 0.5 eV of the gap. At 600 K it is still rising at one of those limits. At 600 and 900 K its coefficient is under 100 μV/K in size, so the carriers' own conduction of heat would leave a poor thermoelectric.", "The remaining notes are on the crystal's structure and ground state.", "The crystal's relaxation began in space group Cc with 20 atoms in the primitive cell, and ended within 0.03 Å of the higher symmetry of space group C2/c.", "Without spin–orbit coupling, a wide gap in r²SCAN of an oxide of Bi is typically within about 10% of the measured edge of absorption."]}, "run_times": {"this_property": ["r²SCAN+SOC single point with band energies, 4 runs (20 atoms, 32 k-points): from 61 s (bands at 57 k-points) to 2.6 min (bands at 191 k-points) on 16 vCPUs, summing to 8.0 min.", "BoltzTraP2, band interpolation and Boltzmann transport, 3 runs (20 atoms, 17 bands): from 24 s to 30 s (both of those: 529 irreducible k-points) on 4 vCPUs (AMD EPYC), summing to 82 s.", "BoltzTraP2, band interpolation and search for valleys (20 atoms, 17 bands, 154 irreducible k-points): 2 s on 4 vCPUs (AMD EPYC).", "Together these used 2.2 vCPU-hours."]}}